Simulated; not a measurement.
{"formula": "Sr2In5Sn4", "space_group": "C2/m", "property": "electric field gradients and quadrupole couplings", "method": {"name": "r²SCAN", "program": "dft", "known_error": "In our tests on 74 crystals, 83 quadrupole couplings of various elements lay typically 10% from the measured ones, and within 25% four times in five, though small ones can be far off."}, "notes": ["The gradients are for atoms at rest. Vzz is the tensor's principal value of largest size. A coupling is the size of eQVzz/h, for the isotope's tabulated quadrupole moment Q (Stone, IAEA, INDC(NDS)-0833, 2021). A site's number counts its element's sites in the structure's order.", "Spin–orbit coupling is left out, which can move the gradients at and beside In and Sn. In our tests it moved some heavy elements' by next to nothing, and Bi's in Bi₂Se₃ by over half.", "The remaining notes are on the crystal's structure and ground state.", "r²SCAN puts grey tin, the reference for Sn, about 0.1 eV per atom too far below white tin, the metal (against the real difference in Mehl et al., arXiv:2010.07168). So a metal's formation energy can be about 0.1 eV too high for each Sn atom, as our fit to measured intermetallics also finds, with a wide scatter. That changes its energy above the hull only where elemental Sn is a competing phase."], "caution": "Some of these results are doubtful; see the notes after them.", "values": {"sites": {"Sr": {"Vzz_1e21_V_per_m2": -2.1, "asymmetry": 0.45, "isotope": "87Sr", "quadrupole_coupling_size_MHz": 15.5, "highest_NQR_line_MHz": 2.54}, "In1": {"Vzz_1e21_V_per_m2": -8.77, "asymmetry": 0.3, "Vzz_axis": "at 54° to its shortest bond (to Sn)", "isotope": "115In", "quadrupole_coupling_size_MHz": 164, "highest_NQR_line_MHz": 27.1}, "In2": {"Vzz_1e21_V_per_m2": -5.74, "asymmetry": 0.28, "Vzz_axis": "towards a neighbouring Sn", "isotope": "115In", "quadrupole_coupling_size_MHz": 107, "highest_NQR_line_MHz": 17.7}, "Sn1": {"Vzz_1e21_V_per_m2": -15.6, "asymmetry": 0.51}, "Sn2": {"Vzz_1e21_V_per_m2": 7.99, "asymmetry": 0.89}}}, "structure": {"cell": {"a": 12.931, "b": 6.351, "c": 8.496, "beta": 111.71}, "sites": [["Sr", "4i", 0.1942, 0, 0.8082], ["In", "2a", 0, 0, 0], ["In", "8j", 0.0891, 0.2464, 0.4138], ["Sn", "4i", 0.2481, 0, 0.2854], ["Sn", "4i", 0.4449, 0, 0.1258]], "relaxed_in": "r²SCAN", "starting_structure": "a calculated one from the Alexandria database"}, "ground_state": {"method": "r²SCAN", "program": "dft", "energy_above_hull_meV_per_atom": 77, "magnetic_order": "none"}, "notes_on_the_results": {"notes": ["By Löwdin's projections, In1's p orbital along the axis of Vzz holds 0.65 electrons, and the two across it 0.46 each on average; In2's p orbital along the axis of Vzz holds 0.67 electrons, and the two across it 0.61 each on average. These counts move charge from anions to cations, so they compare only between sites with like neighbours, and to about 0.03 electron. In our tests an imbalance of under 0.2 electron followed the gradient poorly.", "At Sr, Sn1 and Sn2, a coarser mesh of k-points may change the gradient by up to a quarter, or by 0.04 × 10²¹ V/m² where it is small.", "Where the asymmetry is near 1, Vzz's sign and axis say little."]}, "run_times": {"this_property": ["r²SCAN single point with electric field gradients, 2 runs (11 atoms): 14 s (288 k-points) and 24 s (576 k-points) on 16 vCPUs (AMD EPYC).", "r²SCAN single point (11 atoms, 288 k-points): 18 s on 16 vCPUs (AMD EPYC).", "Together these used 15 vCPU-minutes."]}}